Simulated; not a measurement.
{"formula": "BaSrZn2O2Se2", "space_group": "P3m1", "property": "surface energy and band edges", "of": {"face": "(0 1 -1 1)", "terminations": ["O, with Sr at 0.32 Å beneath it as cut", "Zn, with Se at 0.25 Å beneath it as cut"]}, "method": {"name": "r²SCAN on a slab", "program": "dft"}, "notes": ["The slab's two sides differ, so its energy and stress are their means, and any pair of numbers is in the order of the terminations.", "The slab is bare and stoichiometric. A learned potential (PET-OMat) chose its cut.", "The remaining notes are on the crystal's structure and ground state.", "The gap in r²SCAN is typically 20 to 30% too narrow, by our tests."], "caution": "Some of these results are doubtful; see the notes after them.", "values": {"mean_surface_energy_J_per_m2": null, "ionisation_energy_eV": null, "electron_affinity_eV": null}, "structure": {"cell": {"a": 4.091, "c": 12.048}, "sites": [["Ba", "1a", 0, 0, 0], ["Sr", "1b", "1/3", "2/3", 0.4996], ["Zn", "1c", "2/3", "1/3", 0.2891], ["Zn", "1c", "2/3", "1/3", 0.7716], ["O", "1c", "2/3", "1/3", 0.4456], ["O", "1c", "2/3", "1/3", 0.9285], ["Se", "1a", 0, 0, 0.6974], ["Se", "1b", "1/3", "2/3", 0.2145]], "relaxed_in": "r²SCAN", "starting_structure": "a calculated one from the Open Quantum Materials Database", "slab": {"atoms": 48, "thickness_A": 20.4, "surface_cell": {"a": 4.09, "b": 12.72, "gamma": 99.3}}}, "ground_state": {"method": "r²SCAN", "program": "dft", "energy_above_hull_meV_per_atom": 24, "magnetic_order": "none"}, "notes_on_the_results": {"notes": ["As cut, the slab has an electric field inside, from a polar cut or from charge that passes between its sides, and it wasn't relaxed. Another termination of this face needn't have one. Such a field tilts a slab's levels, and makes its energy depend on its thickness. So its figures are unreliable, and none is given as a value.", "The cut breaks 3.9 Sr–Se (3.36 Å), 3.9 Zn–Se (2.53 Å), 1.9 Ba–O (2.51 Å), 1.9 Ba–Se (3.50 Å) and 1.9 Sr–O (2.45 Å) bonds per nm², for the two new faces together."], "on_the_method": {"known_error": "None applies, since it gives no value."}}, "run_times": {"this_property": ["The learned potential PET-OMat, first guess at the structure, which DFT may not use (8 atoms): 9 s on 4 vCPUs (AMD EPYC).", "The learned potential PET-OMat, screening and relaxations of candidate slabs, 4 runs (at most 128 atoms): from 31 s (1 face) to 3.7 min (12 faces) on 16 vCPUs (AMD EPYC), summing to 7.1 min.", "r²SCAN relaxation in a fixed cell, 4 runs (cell with vacuum): from 30 s (24 atoms, 8 k-points, 6 steps) to 1.7 min (72 atoms, 6 k-points, 5 steps) on 16 vCPUs (Intel Xeon), summing to 4.5 min.", "r²SCAN single point, 6 runs (cell with vacuum): from 18 s (48 atoms, 6 k-points) to 57 s (48 atoms, 10 k-points) on 16 vCPUs, summing to 3.5 min.", "r²SCAN single point, 7 runs: from 9 s (8 atoms, 72 k-points) to 39 s (24 atoms, 3 k-points, cell with vacuum) on 4 vCPUs (Intel Xeon), summing to 2.8 min.", "r²SCAN single point with band energies, 2 runs (cell with vacuum): 85 s (40 atoms, 10 k-points, bands at 21 k-points) and 3.6 min (72 atoms, 6 k-points, bands at 17 k-points) on 16 vCPUs (Intel Xeon).", "r²SCAN single point with band energies, 2 runs (8 atoms, bands at 1 k-point): 8 s (72 k-points) and 12 s (50 k-points) on 4 vCPUs (Intel Xeon).", "HSE06 single point (8 atoms, 72 k-points): 11 s on 16 vCPUs (AMD EPYC).", "HSE06 single point, 2 runs (cell with vacuum): 37 s (24 atoms, 3 k-points) and 95 s (48 atoms, 2 k-points) on 16 vCPUs (Intel Xeon).", "Together these used 6.2 vCPU-hours.", "These runs were for 4 cuts of its faces together."]}}